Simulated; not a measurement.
{"formula": "AgVF6", "space_group": "R-3m", "property": "refractive index and optical absorption", "method": {"name": "r²SCAN by independent particles, moved to HSE06's gap, without excitons, local fields, phonons or spin–orbit coupling", "program": "dft", "known_error": "In our tests on 54 crystals with direct gaps over 1.2 eV, it missed the refractive index measured below the gap by 3% on average, while Abbe numbers were about a quarter too high, and absorption near the edge was often only half the measured."}, "notes": ["The onsets share the error of HSE06's gap. In our tests on nine compounds of Cu with an early transition metal, HSE06 was usually too wide, by 0.3 eV on average, and in two such oxides of Ag it was within 0.25.", "Coordinates of k are in the reciprocal axes of the conventional cell.", "The remaining notes are on the crystal's structure and ground state.", "r²SCAN puts Cu's and Ag's filled d levels too high, so such a compound's gap is typically 1 to 2 eV too narrow, and can close."], "caution": "Some of these results are doubtful; see the notes after them.", "values": {"refractive_index_at_long_wavelengths": 1.91, "electronic_permittivity": 3.65, "refractive_index_at_589_nm": 2.04, "refractive_index_at_589_nm_by_polarisation": {"across c": 2.03, "along c": 2.05}, "birefringence_at_long_wavelengths": 0.018, "birefringence_at_589_nm": 0.024, "abbe_number": 6.8, "onset_of_direct_absorption_at_1_per_μm_eV": 3.01, "onset_above_band_gap_eV": 0.01, "onset_of_direct_absorption_at_10_per_μm_eV": 3.07, "direct_absorption_at_589_nm_per_μm": 0, "efficiency_of_an_ideal_solar_cell_0.5_μm_thick_by_direct_absorption_percent": 4.1}, "structure": {"cell": {"a": 7.071, "c": 6.917}, "sites": [["Ag", "3a", 0, 0, 0], ["V", "3b", 0, 0, 0.5], ["F", "18h", 0.1178, 0.8822, 0.6514]], "relaxed_in": "r²SCAN", "starting_structure": "a calculated one from the Alexandria database"}, "ground_state": {"method": "r²SCAN", "program": "dft", "energy_above_hull_meV_per_atom": 24, "magnetic_order": "none"}, "notes_on_the_results": {"notes": ["Every transition is moved up by 1.34 eV, which makes the least direct gap 3.01 eV, as in HSE06. That is also its band gap, to within 0.02 eV.", "The transition across r²SCAN's least direct gap, at a point near k = (0, 0.94, 0.16), is weak: its Kane energy 2|p|²/m is 0.11 eV, as a mean over polarisations (0.16 across c and 0.00 along c). That is summed over the 2 transitions within about 0.03 eV of the lowest. No transition at that point up to 3.0 eV higher has a mean Kane energy of 1 eV. But absorption is strong just above that gap, so the transition across the least direct gap doesn't describe the edge.", "The polarisations' onsets lie close together: their spread, from where one reaches 1 per μm to where all do, is 0.05 eV.", "Up to 10 eV, the mean ε₂, smoothed by 0.1 eV, has peaks of 5.8 at 3.3 eV, 6.3 at 6.2 eV, 1.4 at 7.3 eV and 4.3 at 8.8 eV.", "Sunlight (AM1.5G) offers 1.8 mA/cm² above the band gap of 3.00 eV, of which a film 500 nm thick on a mirror, with no reflection at its front, absorbs 1.7. With only the radiative loss of a perfect absorber with that gap, a film's efficiency would be 4.1%.", "Spin–orbit coupling, which is left out, narrows the least direct gap by 0.20 eV, and may move the onsets by as much.", "The remaining notes are on the crystal's structure and ground state.", "The crystal lies 24 meV per atom above another structure of this formula, one from Alexandria in space group R-3."]}, "run_times": {"this_property": ["HSE06 single point with band energies (8 atoms, 5×5×5 k-mesh, bands at 7 k-points): 11 s on 16 vCPUs (Intel Xeon).", "r²SCAN single point with independent-particle optics (8 atoms, 160 k-points, 65 bands, k·p interpolation between the k-points): 33 s on 4 vCPUs (Intel Xeon).", "r²SCAN single point with independent-particle optics (8 atoms, 160 k-points, 1 k-point for the optics, 17 empty bands): 11 s on 4 vCPUs (Intel Xeon).", "Together these used 5.9 vCPU-minutes."]}}